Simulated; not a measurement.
{"series": "Metals at charge +2 in amorphous TeO₂", "what_changes": "the metal", "about": "These values are gathered from the members' own records, and the series may have further members that aren't given here. A pair of members is compared in the methods that have both. The methods disagree on it if two put it in opposite orders, each by more than any stated margin, and it's otherwise too close to tell if one is within that margin. Signs are counted likewise. A percentage is null where the mean size is within the margin. Agreement between methods doesn't show that they're right.", "quantities": [{"quantity": "the barrier to moving 10 Å from the lowest site, in eV", "methods_and_checks": ["Plane-wave PAW DFT, at Γ, as means over one to four periodic amorphous cells. The cells were quenched by a learned potential, or built by bond switching with an assumed chemistry and annealed by one, and then relaxed by DFT. r²SCAN found the structures. The other methods are single points at its lowest sites and its one or two highest tops, and may themselves prefer others. DD-PBE0 is PBE0 with 1/ε∞ of exact exchange. The guest is one added atom, and a charge is the whole cell's. The barriers missed their check, as singly charged ions' barriers in SiO₂ and As₂Se₃ were about a quarter too low, and most other films and charges are unchecked. Cells scatter by about 20%, and barriers over 2.8 eV are usually too high, as lower chains are missed."], "members": [{"member": "Be", "r²SCAN": 2.48, "PBEsol": 2.35, "DD-PBE0": 2.36}, {"member": "Mg", "note": "r²SCAN's cells give 1.70 and 2.66. Some have doubts on their state or path.", "r²SCAN+rVV10": 2.17, "PBEsol": 2.02, "HSE06": 2.16, "DD-PBE0": 2.16}, {"member": "Ca", "r²SCAN": 2.03, "r²SCAN+rVV10": 2.03, "PBEsol": 2.1, "HSE06": 2.07, "DD-PBE0": 2.09}, {"member": "V", "r²SCAN": 3.04, "r²SCAN+rVV10": 3.04, "PBEsol": 2.56, "HSE06": 3.07, "DD-PBE0": 3.03}, {"member": "Mn", "note": "Some have doubts on their state or path.", "r²SCAN": 1.67, "r²SCAN+rVV10": 1.67, "PBEsol": 1.45}, {"member": "Fe", "r²SCAN": 1.47, "r²SCAN+rVV10": 1.48, "PBEsol": 1.21, "HSE06": 1.46, "DD-PBE0": 1.41}, {"member": "Co", "r²SCAN": 2.01, "r²SCAN+rVV10": 1.99, "PBEsol": 1.83, "HSE06": 2.11, "DD-PBE0": 2.08}, {"member": "Ni", "r²SCAN": 1.78, "r²SCAN+rVV10": 1.79, "PBEsol": 1.49, "HSE06": 1.73}, {"member": "Zn", "r²SCAN": 1.73, "r²SCAN+rVV10": 1.73, "PBEsol": 1.45, "HSE06": 1.71, "DD-PBE0": 1.69}, {"member": "Ge", "note": "Some have doubts on their state or path.", "r²SCAN": 2.12, "r²SCAN+rVV10": 2.12, "PBEsol": 1.8, "HSE06": 2.09, "DD-PBE0": 2.07}, {"member": "Sr", "note": "Some have doubts on their state or path.", "r²SCAN": 2.45, "r²SCAN+rVV10": 2.44, "HSE06": 2.47}, {"member": "Cd", "r²SCAN": 1.62, "r²SCAN+rVV10": 1.62, "DD-PBE0": 1.67}, {"member": "Sn", "note": "Some have doubts on their state or path.", "r²SCAN": 2.48, "r²SCAN+rVV10": 2.47, "PBEsol": 2.16, "HSE06": 2.46, "DD-PBE0": 2.45}, {"member": "Ba", "r²SCAN": 2.53, "r²SCAN+rVV10": 2.56, "PBEsol": 2.1, "DD-PBE0": 2.36}, {"member": "Pb", "r²SCAN+rVV10": 1.96, "PBEsol": 1.91, "HSE06": 1.9, "DD-PBE0": 1.93}]}]}